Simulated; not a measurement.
{"formula": "BaIn4", "space_group": "P-1", "property": "relaxed structure and formation energy", "method": {"name": "r²SCAN", "program": "dft", "known_error": "On alloys and other crystals with few anions or none in our tests, it missed measured formation enthalpies by 0.05 eV per atom and volumes by 1.5% on average. Its competing phases and elements may have used any of our builds. Put on one zero, their energies agreed within 0.13 meV per atom in nine of ten, but about one magnetic run in fifty ended in another state."}, "notes": ["The hull is built from a list of measured and predicted phases of these elements, in the same method. Most of those were relaxed by a learned potential and then loosely by DFT, which in a few left the potential's cell as it was.", "The states at the Fermi level are averaged over about 0.1 eV.", "A label such as In1 counts that element's sites, in the structure's order.", "The formation energy is relative to bcc Ba and tetragonal In."], "values": {"formation_energy_eV_per_atom": -0.474, "energy_above_hull_meV_per_atom": 39, "cohesive_energy_eV_per_atom": 2.8, "band_gap_eV": 0.0, "states_at_fermi_level_per_eV_per_atom": 0.29, "unenhanced_sommerfeld_coefficient_mJ_per_K2_per_mol_of_atoms": 0.68, "density_g_per_cm3": 6.62, "volume_Å3_per_atom": 29.93, "magnetic_order": "none", "dimensions_of_bonding": 3, "is_polar": false, "nearest_neighbours_Å": {"In–In": 2.94, "Ba–In": 3.55}, "neighbours": {"Ba": "15 In at 3.55 to 4.12 Å", "In1": "6 In (4 at 2.95 to 3.14 and 2 at 3.54 to 3.56 Å) and 3 Ba (1 at 3.55, 1 at 3.64 and 1 at 3.65 Å)", "In2": "4 In (2 at 2.95, 1 at 3.01 and 1 at 3.10 Å) and 4 Ba at 3.60 to 3.82 Å [2 more In at 3.68 to 3.75 Å]", "In3": "6 In (4 at 2.98 to 3.11 and 2 at 3.54 to 3.56 Å) and 3 Ba (1 at 3.63, 1 at 3.77 and 1 at 3.81 Å)", "In4": "5 In at 2.94 to 3.10 Å and 5 Ba at 3.68 to 4.12 Å"}, "lowest_mixture_of_other_formulas": [{"formula": "Ba3In11", "space_group": "Immm", "share_of_atoms": 0.84, "formation_energy_eV_per_atom": -0.485, "structure_is_by_analogy": true}, {"formula": "BaIn7", "space_group": "P4/mmm", "share_of_atoms": 0.16, "formation_energy_eV_per_atom": -0.326, "structure_is_by_analogy": true}], "energy_above_that_mixture_meV_per_atom": -15}, "structure": {"cell": {"a": 5.207, "b": 6.721, "c": 9.672, "alpha": 74.15, "beta": 75.08, "gamma": 69.08}, "sites": [["Ba", "2i", 0.1647, 0.3908, 0.2783], ["In", "2i", 0.1634, 0.7885, 0.9362], ["In", "2i", 0.1627, 0.0402, 0.6338], ["In", "2i", 0.4014, 0.2324, 0.9061], ["In", "2i", 0.4275, 0.725, 0.417]], "relaxed_in": "r²SCAN", "before_relaxation": {"source": "a calculated one from the Alexandria database", "space_group": "P-1", "cell": {"a": 5.25, "b": 6.739, "c": 9.814, "alpha": 74.44, "beta": 74.88, "gamma": 68.34}, "sites": [["Ba", "2i", 0.1678, 0.3813, 0.2834], ["In", "2i", 0.1585, 0.7701, 0.9435], ["In", "2i", 0.1587, 0.0411, 0.645], ["In", "2i", 0.4168, 0.2293, 0.899], ["In", "2i", 0.4211, 0.7285, 0.4229]]}}, "notes_on_the_results": {"notes": ["DFT reaches this structure both by itself and after a learned potential has taken the relaxation's first steps. No distortion of lower symmetry was looked for, except any that an order of spins or orbitals brings, so the crystal may be unstable against one.", "The crystal lies 39 meV per atom above another structure of this formula, one from the Materials Project in space group I4/mmm. That structure has a formation energy of −0.513 eV per atom and 30.3 Å³ per atom, and is listed with 5 atoms in its primitive cell. On its own mesh of k-points, that structure's gap is zero in r²SCAN. The Materials Project or the COD lists a sample in that space group.", "No moments survive from a start with parallel spins.", "Its electrons could fill whole bands, but these overlap the next by at least 0.97 eV."]}, "run_times": {"relaxation_and_ground_state": ["The learned potential PET-MAD, first guess at the structure, which DFT may not use (10 atoms): 12 s on 4 vCPUs (AMD EPYC).", "r²SCAN single point, 2 runs (10 atoms, spin-polarised): 28 s (32 k-points) and 30 s (40 k-points) on 4 vCPUs (Intel Xeon).", "r²SCAN single point, 3 runs (10 atoms): from 8 s (126 k-points, spin-polarised, light settings) to 23 s (350 k-points) on 16 vCPUs, summing to 39 s.", "r²SCAN relaxation, 3 runs (10 atoms): from 12 s (60 k-points, 4 steps) to 38 s (350 k-points, 5 steps) on 16 vCPUs (Intel Xeon), summing to 82 s.", "r²SCAN single point with band energies (10 atoms, 160 k-points, bands at 424 k-points): 43 s on 16 vCPUs (Intel Xeon).", "Together these used 48 vCPU-minutes."]}}